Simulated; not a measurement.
{"formula": "Ti3NiIr2GaAl2", "space_group": "Amm2", "property": "orbital make-up of the electronic states", "method": {"name": "r²SCAN, with Löwdin's projections of the states", "program": "our DFT code", "known_error": "In our tests on 61 crystals, our DFT code and VASP agreed within 0.05 eV on a centre and 1 point on a share nine times in ten, but another choice of orbitals often changes a share by 10 to 60% of itself, and typically moves a centre by 0.1 eV, or by 0.3 for an early metal's d and 0.7 for a metal's p."}, "notes": ["Our DFT code projects the states on free atoms' orbitals, made orthogonal by Löwdin's method, and our own script averages over energy, so counts and shares are approximate.", "A shell's centre is the mean energy of the middle 80% of its filled states, over all its element's atoms, and its marks are the means around their 10% and 90% points. Its count includes its share of the bonds, so a formally empty shell has one too.", "Energies are from the Fermi level, and states are counted down to −12 eV, or −17 for Ti 3d, Ga 4s, Ga 4p and Al 3p. A shell may have gaps between its marks, so its centre is a mean and needn't be a level. Weight in a distant band can pull a mark far out, and the centre too.", "Densities of states are of both spins, and are converged to about 5%, except beside narrow peaks and in dips. Those at the Fermi level are averaged over about 0.1 eV, so beside a steep edge they take in its tail.", "The rest of the states lies in shells that aren't named, such as most elements' outer s, or in no orbital, as between the atoms. Most metals' empty p shells aren't projected on, so their neighbours' counts and shares take in part of that weight.", "These states are calculated without spin–orbit coupling, which would split Ir 5d."], "values": {"filled_shells": {"Ti 3d": {"electrons_per_atom": 2.8, "centre_eV": -2.34, "lower_mark_eV": -5.2, "upper_mark_eV": -0.5}, "Ni 3d": {"electrons_per_atom": 8.9, "centre_eV": -2.35, "lower_mark_eV": -3.6, "upper_mark_eV": -1.1}, "Ir 5d": {"electrons_per_atom": 8.0, "centre_eV": -3.5, "lower_mark_eV": -5.0, "upper_mark_eV": -1.9}, "Ga 4s": {"electrons_per_atom": 1.2, "centre_eV": -7.2, "lower_mark_eV": -9.6, "upper_mark_eV": -2.8}, "Ga 4p": {"electrons_per_atom": 2.5, "centre_eV": -3.43, "lower_mark_eV": -7.1, "upper_mark_eV": -0.7}, "Al 3p": {"electrons_per_atom": 2.5, "centre_eV": -3.42, "lower_mark_eV": -6.9, "upper_mark_eV": -0.6}}, "states_at_the_fermi_level_per_eV_per_atom": 0.17, "mean_states_per_eV_per_atom_in_ranges_from_the_fermi_level": {"−1.5 to 0 eV": 0.62, "−0.3 to 0 eV": 0.31, "0 to 0.3 eV": 0.28, "0 to 1.5 eV": 0.78}, "shares_at_the_fermi_level_percent": {"Ti 3d": 51, "Ni 3d": 14, "Al 3p": 14, "Ir 5d": 8, "Ga 4p": 7, "the rest": 6}, "states_at_the_fermi_level_per_eV_per_atom_of_its_element": {"Ti 3d": 0.26, "Ni 3d": 0.22, "Ir 5d": 0.064, "Ga 4s": 0.006, "Ga 4p": 0.1, "Al 3p": 0.11}}, "structure": {"cell": {"a": 3.013, "b": 12.26, "c": 7.134}, "sites": [["Ti", "2a", 0, 0, 0], ["Ti", "4d", 0, 0.1929, 0.4121], ["Ni", "2a", 0, 0, 0.6044], ["Ir", "4e", 0.5, 0.1691, 0.1038], ["Ga", "2b", 0.5, 0, 0.3383], ["Al", "4e", 0.5, 0.1313, 0.7408]], "relaxed_in": "r²SCAN", "starting_structure": "a calculated one from the Open Quantum Materials Database"}, "ground_state": {"method": "r²SCAN", "program": "our DFT code", "energy_above_hull_meV_per_atom": 12, "magnetic_order": "none"}, "notes_on_the_results": {"notes": ["Within 1.5 eV of the Fermi level the density of states, per eV and atom and averaged over about 0.1 eV, is highest (1.43) at +1.30 eV. Within 1.5 eV of the Fermi level it is lowest (0.17) at the Fermi level."]}, "run_times": {"this_property": ["Our DFT code, r²SCAN single point with density of states (9 atoms, 432 k-points, 2,662-point k-mesh for the density of states): 45 s on 16 vCPUs (AMD EPYC)."]}}